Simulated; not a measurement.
{"formula": "WRu7", "space_group": "P-6m2", "property": "electric field gradients and quadrupole couplings", "method": {"name": "r²SCAN", "program": "dft", "known_error": "In our tests on 74 crystals, 83 quadrupole couplings of various elements lay typically 10% from the measured ones, and within 25% four times in five, though small ones can be far off."}, "notes": ["The gradients are for atoms at rest. Vzz is the tensor's principal value of largest size. A coupling is the size of eQVzz/h, for the isotope's tabulated quadrupole moment Q (Stone, IAEA, INDC(NDS)-0833, 2021). A site's number counts its element's sites in the structure's order.", "Spin–orbit coupling is left out, which can move the gradients at and beside W. In our tests it moved some heavy elements' by next to nothing, and Bi's in Bi₂Se₃ by over half.", "We haven't compared a gradient at W with measurement, so the known error doesn't cover it."], "caution": "Some of these results are doubtful; see the notes after them.", "values": {"sites": {"W": {"Vzz_1e21_V_per_m2": -7.36, "asymmetry": 0.0}, "Ru1": {"Vzz_1e21_V_per_m2": -1.2, "asymmetry": 0.0, "Vzz_axis": "along c", "isotope": "101Ru", "quadrupole_coupling_size_MHz": 13.4, "highest_NQR_line_MHz": 4.01}, "Ru2": {"Vzz_1e21_V_per_m2": 2.0, "asymmetry": 0.63, "Vzz_axis": "at right angles to c", "isotope": "101Ru", "quadrupole_coupling_size_MHz": 22.2, "highest_NQR_line_MHz": 6.24}, "Ru3": {"Vzz_1e21_V_per_m2": 4.33, "asymmetry": 0.84, "Vzz_axis": "at right angles to c (towards a neighbouring Ru)", "isotope": "101Ru", "quadrupole_coupling_size_MHz": 48.2, "highest_NQR_line_MHz": 13.1}}}, "structure": {"cell": {"a": 5.44, "c": 4.299}, "sites": [["W", "1a", 0, 0, 0], ["Ru", "1d", "1/3", "2/3", 0.5], ["Ru", "3j", 0.4966, 0.5034, 0], ["Ru", "3k", 0.8309, 0.1691, 0.5]], "relaxed_in": "r²SCAN", "starting_structure": "an ordered model of a disordered alloy, made by putting other elements into a structure from the Materials Project or the Crystallography Open Database and relaxing it with the learned potential PET-OMat"}, "ground_state": {"method": "r²SCAN", "program": "dft", "energy_above_hull_meV_per_atom": 0, "magnetic_order": "none"}, "notes_on_the_results": {"notes": ["By Löwdin's projections, Ru1's d orbitals hold 7.17 electrons, and dxy + dx²−y² − (dxz + dyz)/2 − dz² is +0.03, with z along the axis of Vzz; Ru2's d orbitals hold 7.21 electrons, and dxy + dx²−y² − (dxz + dyz)/2 − dz² is +0.02, with z along the axis of Vzz; Ru3's d orbitals hold 7.21 electrons, and dxy + dx²−y² − (dxz + dyz)/2 − dz² is +0.09, with z along the axis of Vzz. These counts move charge from anions to cations, so they compare only between sites with like neighbours, and to about 0.03 electron. A positive imbalance makes Vzz more positive, but uneven p orbitals, which aren't counted, often outweigh it.", "At W, a coarser mesh of k-points may change the gradient by up to a quarter, or by 0.04 × 10²¹ V/m² where it is small.", "Where the asymmetry is near 1, Vzz's sign and axis say little."]}, "run_times": {"this_property": ["r²SCAN single point with electric field gradients (8 atoms, 4,275 k-points): 20 s on 16 vCPUs (AMD EPYC).", "r²SCAN single point with electric field gradients (8 atoms, 2,160 k-points): 54 s on 4 vCPUs (AMD EPYC).", "r²SCAN single point (8 atoms, 972 k-points): 25 s on 4 vCPUs (AMD EPYC).", "Together these used 11 vCPU-minutes."]}}